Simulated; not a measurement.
{"formula": "Cu3Sn", "space_group": "Pmmn", "property": "dilute substitutional solute", "of": {"solute": "Ti"}, "method": {"name": "r²SCAN supercell, relaxed in a fixed cell and corrected for its strain", "program": "dft", "known_error": "In pure non-magnetic metals, plain r²SCAN missed 22 measured heats of solution by 0.13 eV on average and up to 0.5, 32 changes of volume by 0.6 Å³ and up to 3.8, with transition metals' the worst, and 18 bindings with a vacancy by 0.07 eV and up to 0.2, and all three heats at saturation were 0.3 to 0.7 eV too high; no compound was checked."}, "notes": ["One atom of Ti took the place of one of Cu or Sn in a supercell of 64 atoms that repeats every 10.2 Å, and the atoms were relaxed in the fixed cell. Each of three unlike sites was calculated.", "An element's sites are numbered in the order in which the structure lists them.", "The values leave out spin–orbit coupling.", "The remaining notes are on the crystal's structure and ground state.", "r²SCAN puts grey tin, the reference for Sn, about 0.1 eV per atom too far below white tin, the metal (against the real difference in Mehl et al., arXiv:2010.07168). So a metal's formation energy can be about 0.1 eV too high for each Sn atom, as our fit to measured intermetallics also finds, with a wide scatter. That changes its energy above the hull only where elemental Sn is a competing phase."], "caution": "The crystal's structure or ground state is in some doubt; see the notes after the results.", "structure": {"origin_choice": 2, "cell": {"a": 4.288, "b": 5.46, "c": 4.792}, "sites": [["Cu", "2a", 0.25, 0.25, 0.201], ["Cu", "4e", 0.25, 0.503, 0.6553], ["Sn", "2b", 0.25, 0.75, 0.1578]], "relaxed_in": "r²SCAN", "starting_structure": "a calculated one from the Materials Project"}, "values": {"replaces": "Cu", "site": ["Cu", "4e", 0.25, 0.503, 0.6553], "heat_of_solution_from_its_element_eV": -0.03, "chemical_potential_of_the_replaced_atom_for_that_heat_from_its_element_eV": 0.0, "heat_of_solution_at_saturation_eV": 0.72, "change_of_volume_Å3_per_solute_atom": 6.1}, "ground_state": {"method": "r²SCAN", "program": "dft", "energy_above_hull_meV_per_atom": 32, "magnetic_order": "none"}, "notes_on_the_results": {"notes": ["Its heat of solution on Cu2 is −0.03 eV, counted from ω-Ti (space group P6/mmm, lower in r²SCAN than its usual form), so dissolving it gives off heat. By these energies the host lies above a mixture of other phases, and so can't grow in equilibrium. The conditions that those would set stand in for its growth, with a chemical potential, counted from the element at 0 K, of 0.00 eV for Cu. The heat would be 0.07 eV on Cu1 and 0.08 eV on Sn. At saturation the heat on Cu2 is 0.72 eV, with chemical potentials, counted from the elements at 0 K, of −0.76 eV for Ti and 0.00 eV for Cu, in equilibrium with elemental Cu, elemental Sn and solid Ti₂Sn₃ from the Materials Project. The higher the heat at saturation, the less dissolves. The host lies 32 meV per atom above its competing phases of other formulas, and is taken as level with them for the chemical potentials, which is a convention: setting them by the host and some of those phases could move a heat by many times that much.", "With the Ti on Cu2, relaxing moves the nearest atoms: 8 Cu by 0.03 Å outwards on average; 4 Sn by 0.07 Å outwards. The Ti ends 0.03 Å off the site, and as nearest neighbours has 8 Cu at 2.64 to 2.91 Å and 4 Sn at 2.78 to 2.81 Å. By the cell's stress and the host's bulk modulus, each atom of Ti would swell the crystal by 6.1 Å³, or 44% of a mean atom's volume. For the fixed cell's strain, 0.01 eV has been taken off its energy there. The Ti has next to no moment.", "On Cu1 the Ti would change the volume by +6.5 Å³, and has 8 Cu at 2.67 to 2.90 Å and 4 Sn at 2.79 Å. On Sn it would change the volume by −5.0 Å³, and has 12 Cu at 2.66 to 2.70 Å.", "No site between the atoms was calculated. Each cell was relaxed again after the Ti had been pushed 0.3 Å off its place, so that no symmetry could hold it. That gained no more than 0.02 eV. A lower form may still have been missed. Zero-point motion and the entropy of vibrations are left out.", "The remaining notes are on the crystal's structure and ground state.", "Another structure of this formula, one from the Materials Project in space group P6_3/mmc, lies 5 meV per atom below the crystal."]}, "run_times": {"this_property": ["Choice of a supercell: 2 s on 16 vCPUs (Intel Xeon).", "r²SCAN single point (8 atoms, 1,512 k-points): 27 s on 4 vCPUs (Intel Xeon 6975P-C).", "r²SCAN single point, 8 runs: from 12 s (8 atoms, 1,512 k-points) to 4.2 min (64 atoms, 189 k-points) on 16 vCPUs (AMD EPYC), summing to 17 min.", "r²SCAN relaxation in a fixed cell, 9 runs (64 atoms, 3×3×3 k-mesh): from 55 s (4 steps) to 2.5 min (5 steps) on 16 vCPUs (AMD EPYC), summing to 15 min.", "Together these used 8.4 vCPU-hours.", "Its runs, timed or not, include those on the perfect crystal, but not any shared ones behind its elements' energies and its competing phases."]}}